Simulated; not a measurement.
{"formula": "Na3VP3O9N", "space_group": "P2_13", "property": "refractive index and optical absorption", "method": {"name": "r²SCAN+U by independent particles, moved to HSE06's gap, without excitons, local fields, phonons or spin–orbit coupling", "program": "dft", "known_error": "We have no test on magnets, and in our tests on 54 other crystals with direct gaps over 1.2 eV, it missed the refractive index measured below the gap by 3% on average."}, "notes": ["In a magnet one shift for all transitions is crude, and those within an ion's own shell, which colour many such crystals, are missing.", "The onsets share the error of HSE06's gap. In our tests on seven magnetic oxides of Ti or V, HSE06's gap was 0.9 to 2.2 eV wider than the measured one.", "The remaining notes are on the crystal's structure and ground state.", "In our tests on oxides, the gap in r²SCAN with a U missed measured ones by 0.5 eV on average, and was about as often too wide as too narrow.", "r²SCAN+U can choose the wrong magnetic order, or give one to a crystal that really has none."], "caution": "The crystal's structure or ground state is in some doubt; see the notes after the results.", "values": {"refractive_index_at_long_wavelengths": 1.62, "electronic_permittivity": 2.64, "refractive_index_at_589_nm": 1.64, "abbe_number": 50, "onset_of_direct_absorption_at_1_per_μm_eV": 3.45, "onset_above_band_gap_eV": 0.02, "onset_of_direct_absorption_at_10_per_μm_eV": 6.46, "direct_absorption_at_589_nm_per_μm": 0, "efficiency_of_an_ideal_solar_cell_0.5_μm_thick_by_direct_absorption_percent": 0.9}, "structure": {"cell": {"a": 9.423}, "sites": [["Na", "4a", 0.0088, 0.0088, 0.0088], ["Na", "4a", 0.392, 0.392, 0.392], ["Na", "4a", 0.8016, 0.8016, 0.8016], ["V", "4a", 0.5798, 0.5798, 0.5798], ["P", "12b", 0.0834, 0.245, 0.3325], ["O", "12b", 0.0002, 0.1113, 0.372], ["O", "12b", 0.0226, 0.8532, 0.2272], ["O", "12b", 0.0485, 0.8317, 0.8087], ["N", "4a", 0.1966, 0.1966, 0.1966]], "relaxed_in": "r²SCAN+U (U = 1 eV on V)", "starting_structure": "a measured one from the Crystallography Open Database"}, "ground_state": {"method": "r²SCAN+U", "program": "dft", "energy_above_hull_meV_per_atom": 0, "magnetic_order": "ferromagnetic", "kind_of_order_is_decided_in_this_method": false}, "notes_on_the_results": {"notes": ["Every transition is moved up by 1.67 eV, which makes the least direct gap 3.44 eV, as in HSE06. That is also its band gap, to within 0.02 eV.", "The transition across r²SCAN+U's least direct gap, at Γ, is forbidden or nearly so: its Kane energy 2|p|²/m is under 0.01 eV. No transition at that point up to 3.0 eV higher has a mean Kane energy of 1 eV.", "Up to 10 eV, the mean ε₂, smoothed by 0.1 eV, has peaks of 0.35 at 5.6 eV and 0.57 at 6.6 eV.", "The remaining notes are on the crystal's structure and ground state.", "The magnetic order is undecided, since the lowest states are too close to rank with confidence.", "The gap depends on the order: in r²SCAN+U and on the same k-points, another state, with opposed spins and no net moment, has a gap that is 0.07 eV wider."]}, "run_times": {"this_property": ["HSE06 single point (68 atoms, 2×2×2 k-mesh, spin-polarised): 42 s on 32 vCPUs (AMD EPYC).", "r²SCAN+U single point with independent-particle optics (68 atoms, 54 k-points, 438 bands, k·p interpolation between the k-points, spin-polarised): 2.3 min on 16 vCPUs (AMD EPYC).", "r²SCAN+U single point with independent-particle optics (68 atoms, 54 k-points, 1 k-point for the optics, 113 empty bands, spin-polarised): 2.8 min on 16 vCPUs (AMD EPYC).", "Together these used 1.7 vCPU-hours."]}}